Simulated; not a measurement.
{"formula": "VBi", "space_group": "Pmma", "property": "magnetic ordering temperature, exchange couplings and magnons", "method": {"name": "r²SCAN linear response, with a classical Monte Carlo", "program": "The DFT code and UppASD 6.0.2"}, "notes": ["The spins are turned slightly, with all the electrons free to relax, and the energy is mapped on E = −Σ J e·e over pairs of unit vectors, so a positive J favours parallel spins.", "The Curie–Weiss temperature is much rougher than an ordering temperature, and can have the wrong sign where couplings compete.", "A coupling's neighbours are the number of such pairs that an atom of its first site has, on average.", "An element's sites are numbered as they come in the structure.", "The values leave out spin–orbit coupling.", "The remaining notes are on the crystal's structure and ground state.", "r²SCAN+rVV10 can give a metal moments that are too large, or that the real one lacks, and can choose the wrong order."], "caution": "The crystal's structure or ground state is in some doubt; see the notes after the results.", "structure": {"cell": {"a": 5.473, "b": 4.239, "c": 7.902}, "sites": [["V", "2a", 0, 0, 0], ["V", "2f", 0.25, 0.5, 0.0947], ["Bi", "2e", 0.25, 0, 0.3311], ["Bi", "2f", 0.25, 0.5, 0.7514]], "relaxed_in": "r²SCAN+rVV10", "starting_structure": "a calculated one from the Open Quantum Materials Database"}, "values": {"curie_temperature_K": 404, "mean_field_temperature_K": 783, "curie_weiss_temperature_K": -1320, "model_keeps_the_order": true, "magnon_bandwidth_meV": 521, "mean_spins_with_what_they_induce_μB": {"V1": 1.11, "V2": 1.26}, "chief_couplings": [{"pair": "V1–V2", "distance_Å": 2.63, "neighbours": 4, "spins": "opposed", "J_meV": -62.8}, {"pair": "V1–V2", "distance_Å": 4.68, "neighbours": 4, "spins": "opposed", "J_meV": -3.2}, {"pair": "V1–V1", "distance_Å": 2.74, "neighbours": 2, "spins": "parallel", "J_meV": -36.2}, {"pair": "V1–V1", "distance_Å": 5.05, "neighbours": 4, "spins": "parallel", "J_meV": 2.6}, {"pair": "V2–V2", "distance_Å": 3.12, "neighbours": 2, "spins": "parallel", "J_meV": -39.7}, {"pair": "V2–V2", "distance_Å": 5.26, "neighbours": 4, "spins": "parallel", "J_meV": 8.3}, {"pair": "V2–V2", "distance_Å": 6.97, "neighbours": 2, "spins": "parallel", "J_meV": 2.9}, {"pair": "V2–V2", "distance_Å": 8.48, "neighbours": 2, "spins": "parallel", "J_meV": -3.8}]}, "ground_state": {"method": "r²SCAN+rVV10", "program": "dft", "energy_above_hull_meV_per_atom": 84, "magnetic_order": "ferrimagnetic", "kind_of_order_is_decided_in_this_method": false}, "notes_on_the_results": {"notes": ["In this calculation it is a metal.", "All of one atom's couplings add up to: V1 +193, V2 +212 meV. In such a sum each counts as positive where it favours this order. The model fades them out between 12 and 24 Å, and each sum is of the faded ones, though the chief couplings are given whole. In the model, parallel spins lie 273 meV per spin above this order, with the structure held.", "In the model this order is stable against every small turn, so no spiral, canting or other order lies lower.", "Pairs with the small moments of V1 carry 80% of the couplings. Such moments change their size as they turn, which the model leaves out, so the temperatures are rough. Couplings that oppose this order cancel 39% of those that favour it. The Monte Carlo's figure is sensitive to errors in that share. In a ferrimagnet the Curie–Weiss temperature describes only the susceptibility far above the transition, and says little about the transition itself.", "The magnons are from linear spin-wave theory without anisotropy, and the long waves' energy doesn't go as the square of their wavevector, so no stiffness is given for them. The higher magnons would be broadened by the electrons' spin flips.", "The response is on a k-mesh of 500 points, with a smearing of 0.1 eV.", "A metal's distant couplings converge slowly. In our test on 142 metals of up to 16 atoms, by the force theorem, a k-mesh 1.5 times as fine, with the couplings faded out by 36 Å, changed the mean-field temperature by a median 1%. It changed those stiffnesses and magnon speeds that we would give as values by a median 3%, and one in ten by over 14%, and it reversed the order's stability against small turns in 9 of the metals.", "The remaining notes are on the crystal's structure and ground state.", "Another structure of this formula, one built by analogy with a form of VP, in space group Cmcm, lies 24 meV per atom below the crystal."]}, "run_times": {"this_property": ["r²SCAN single point (8 atoms, 80 k-points, spin-polarised, light settings): 17 s on 4 vCPUs (Intel Xeon).", "r²SCAN single point with exchange couplings (8 atoms, 500 k-points, spin-polarised): 5.4 min on 8 vCPUs (Intel Xeon).", "UppASD, classical Heisenberg Monte Carlo temperature scan with the model's ground state and spin waves (4 spins and 2,478 couplings per cell, supercells of some thousands of spins): 4.6 min on 4 vCPUs (AMD EPYC).", "Together these used 63 vCPU-minutes."]}}